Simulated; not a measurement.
{"formula": "Mg4AuZn", "space_group": "I422", "property": "plasma frequency and Fermi velocity", "method": {"name": "r²SCAN", "program": "The DFT code and BoltzTraP2 26.3.1", "known_error": "In our tests on 28 metals, its plasma frequencies missed the measured ones by 13% in the median and were mostly too high, most of all in the magnets Fe and FeSn, at 1.7 and 2.6 times the measured."}, "notes": ["BoltzTraP2 interpolated the bands from 405 irreducible k-points. The sums over the Fermi surface are at 300 K, without spin–orbit coupling. The plasma frequency is Drude's, unscreened. All electrons are taken to have one mean free path λ, which isn't calculated. Correlations that make electrons heavier are left out."], "values": {"plasma_frequency_eV": 6.7, "rms_fermi_velocity_1e5_m_per_s": 10.7, "resistivity_times_mean_free_path_1e-16_ohm_m2": 12.3, "lowest_plasma_frequency_eV": 6.7, "highest_plasma_frequency_eV": 6.71, "resistivity_times_mean_free_path_along_best_axis_1e-16_ohm_m2": 12.2, "resistivity_times_mean_free_path_along_worst_axis_1e-16_ohm_m2": 12.6}, "structure": {"cell": {"a": 6.634, "c": 5.332}, "sites": [["Mg", "8j", 0.1644, 0.6644, 0.25], ["Au", "2a", 0, 0, 0], ["Zn", "2b", 0, 0, 0.5]], "relaxed_in": "r²SCAN", "starting_structure": "a calculated one from the Alexandria database"}, "ground_state": {"method": "r²SCAN", "program": "dft", "energy_above_hull_meV_per_atom": 47, "magnetic_order": "none"}, "notes_on_the_results": {"notes": ["The plasma frequency is 6.71 eV in the ab plane and 6.70 along c, with a root mean square of 6.70. On their own k-mesh, these sums have 0.29 states per eV and atom at the Fermi level.", "The resistivity times λ is 12.2 × 10⁻¹⁶ Ω m² in the ab plane and 12.6 along c, with a harmonic mean of 12.3."]}, "run_times": {"this_property": ["r²SCAN single point with band energies, 2 runs (6 atoms, 360 k-points): 13 s (bands at 75 k-points) and 21 s (bands at 196 k-points) on 4 vCPUs (AMD EPYC).", "r²SCAN single point with band energies, 3 runs (6 atoms, 360 k-points): from 10 s (bands at 320 k-points) to 14 s (bands at 405 k-points) on 16 vCPUs (AMD EPYC), summing to 35 s.", "BoltzTraP2, band interpolation and Boltzmann transport, 3 runs (6 atoms, 4 bands): from 9 s (75 irreducible k-points) to 10 s (405 irreducible k-points) on 4 vCPUs (AMD EPYC), summing to 29 s.", "Together these used 14 vCPU-minutes."]}}